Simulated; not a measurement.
{"formula": "Na4NiTeO6", "space_group": "P-1", "property": "Bader charges", "method": {"name": "r²SCAN+U (U = 2.4 eV on Ni), with Bader's analysis of the density", "program": "our DFT code", "known_error": "In our tests on over 100 crystals, our DFT code's and VASP's mean charges of an element differed by 0.01 e in the median, and by about 0.3 e at most, in perchlorates, where our DFT code's match a calculation with all the electrons."}, "notes": ["Sites are numbered by element in the order of the structure's list, and are given only where an element's atoms differ by 0.05 e or more.", "A Bader charge is not an oxidation state: in a salt it's usually smaller, and in an alloy it also counts how the atoms share the space.", "Our own script averages the atoms' charges, and gives any maximum of the density on a bond between two like atoms of a non-metal or metalloid to those atoms.", "The values leave out spin–orbit coupling.", "The remaining notes are on the crystal's structure and ground state.", "In our tests on oxides of divalent Mn or Ni, the gap in r²SCAN with a U was mostly too narrow, by up to 1.8 eV.", "r²SCAN+U can choose the wrong magnetic order, or give one to a crystal that really has none."], "caution": "The crystal's structure or ground state is in some doubt; see the notes after the results.", "values": {"mean_charges_e": {"Na": 0.87, "Ni": 1.29, "Te": 3.32, "O": -1.35}, "charges_of_unlike_sites_e": {"O1": -1.35, "O2": -1.32, "O3": -1.37, "O4": -1.38, "O5": -1.31, "O6": -1.35}, "mean_basin_volumes_Å3": {"Na": 7.9, "Ni": 9.4, "Te": 8.8, "O": 14.5}}, "structure": {"cell": {"a": 5.4, "b": 5.638, "c": 9.531, "alpha": 73.18, "beta": 89.73, "gamma": 80.6}, "sites": [["Na", "1a", 0, 0, 0], ["Na", "1f", 0.5, 0, 0.5], ["Na", "2i", 0.0072, 0.9938, 0.6568], ["Na", "2i", 0.2479, 0.4964, 0.9198], ["Na", "2i", 0.4802, 0.9944, 0.8307], ["Ni", "2i", 0.2499, 0.4973, 0.5827], ["Te", "2i", 0.2519, 0.5064, 0.2559], ["O", "2i", 0.0826, 0.287, 0.7678], ["O", "2i", 0.1272, 0.3041, 0.4441], ["O", "2i", 0.152, 0.288, 0.156], ["O", "2i", 0.3546, 0.7255, 0.08], ["O", "2i", 0.3747, 0.699, 0.3786], ["O", "2i", 0.4129, 0.7003, 0.6995]], "relaxed_in": "r²SCAN+U (U = 2.4 eV on Ni)", "starting_structure": "a measured one from the Crystallography Open Database"}, "ground_state": {"method": "r²SCAN+U", "program": "our DFT code", "energy_above_hull_meV_per_atom": 0, "magnetic_order": "ferromagnetic", "kind_of_order_is_decided_in_this_method": false}, "notes_on_the_results": {"notes": ["The remaining notes are on the crystal's structure and ground state.", "The magnetic order is undecided, since the lowest states are too close to rank with confidence.", "The gap depends on the order: in r²SCAN+U and on the same k-points, another state, with opposed spins and no net moment, has a gap that is 0.07 eV wider."]}, "run_times": {"this_property": ["Our DFT code, r²SCAN+U single point with Bader charges (24 atoms, 168 k-points, spin-polarised): 91 s on 16 vCPUs (AMD EPYC)."]}}